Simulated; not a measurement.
{"formula": "CdSnAs2", "space_group": "I-42d", "property": "an insulator's band gap by Slater's half-occupation idea, a semilocal stand-in for GW", "method": {"name": "the DFT-1/2 method, starting from the crystal as relaxed in r²SCAN+rVV10", "program": "VASP 6.6.1; Quantum ESPRESSO 7.5 for the free atoms' tabulated potentials", "run_in": "PBEsol-1/2", "in_general": "Ferreira, Marques and Teles's method (2008) adds to PBEsol the change in an atom's potential on losing half an electron, cut off to give the widest gap. It is self-consistent, without spin–orbit coupling. Against Tran and Blaha's measured gaps (2017), ours average 0.3 eV too wide for 32 semiconductors (at worst 1.0), and too narrow for five wide-gap oxides (0.5), seven wide-gap halides (1.0), and copper(I) oxide and halides (0.9). Quantum ESPRESSO's atomic code gives that change in the potential, and VASP the levels. Our own scripts trim the change, add it to the PAW data, choose the shells and radii, and find the band edges.", "caveats": ["Its base functional and its rule for d shells were kept here partly because the alternatives overshot measured gaps further, and this crystal may have been among those compared."]}, "caution": "Some of these results are doubtful; see the notes after them.", "structure": {"cell": {"a": 6.115, "c": 11.967}, "sites": [["Cd", "4a", 0, 0, 0], ["Sn", "4b", 0, 0, 0.5], ["As", "8d", 0.2541, 0.25, 0.125]], "relaxed_in": "r²SCAN+rVV10", "starting_structure": "a calculated one from the Materials Project"}, "values": {"band_gap_in_PBEsol-1/2_in_eV": 0.42, "excess_of_the_least_direct_gap_over_the_band_gap_in_PBEsol-1/2_in_eV": 0}, "notes_on_the_results": {"notes": ["Band gap in PBEsol-1/2, by VASP, on the structure that r²SCAN+rVV10 gave: 0.42 eV, direct, at Γ. The crystal's ground state gave it no gap, and this method can open one in a real semimetal too, since it overshoots most semiconductors' gaps and leaves out spin–orbit coupling. In our tests it gave two of four real semimetals about 0.6 eV.", "In plain PBEsol, the valence top's projection on the atoms' orbitals is 75% As p. Half an electron was taken from As 4p.", "The radius was scanned on a coarser k-mesh, where plain PBEsol gives no gap. With As 4p's potential cut off at 1.76, 2.06 and 2.41 Å, the gap is 0.19, 0.41 and 0.29 eV, so 2.11 Å was taken, at the peak of a curve through those.", "With the correction, Cd 4d holds 10% of the top on that mesh, short of the quarter from which a shell is corrected. Correcting it too would give 0.59 eV there, in place of 0.41. That threshold is only a convention, and a like crystal may fall on its other side.", "With the correction, the projection is 79% As p and 10% Cd d at the valence top, and 31% Sn s, 31% As s, 22% Cd s and 15% As p at the conduction bottom.", "Band gap in r²SCAN+rVV10 itself, by our DFT code in the ground state: none, or under 0.05 eV, as the valence and conduction bands touch or nearly do. The valence bands' top is at a point near k = (0.03, 0, 0), and the conduction bands' bottom at Γ. The bands cross or nearly do, for instance at a point near k = (0.01, 0, 0). Here k is in the reciprocal axes of the conventional cell."], "on_the_method": {"caveats": ["The crystal's ground state gave it no gap, and this method can open one in a real semimetal too, since it overshoots most semiconductors' gaps and leaves out spin–orbit coupling. In our tests it gave two of four real semimetals about 0.6 eV."]}}, "run_times": {"this_calculation": ["VASP, PBEsol-1/2 ground state and band-edge search, with the coarser runs that choose the correction (8 atoms, 5×5×5 k-mesh): 4.9 min on 16 vCPUs (AMD EPYC)."]}}